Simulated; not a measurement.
{"formula": "C17H15ClO2", "space_group": "P2_1", "property": "orbital make-up of the electronic states", "method": {"name": "r²SCAN+rVV10, with Löwdin's projections of the states", "program": "our DFT code", "known_error": "In our tests on 61 crystals, our DFT code and VASP agreed within 0.05 eV on a centre and 1 point on a share nine times in ten, but another choice of orbitals often changes a share by 10 to 60% of itself, and typically moves a centre by 0.1 eV, or by 0.3 for an early metal's d and 0.7 for a metal's p."}, "notes": ["Our DFT code projects the states on free atoms' orbitals, made orthogonal by Löwdin's method, and our own script averages over energy, so counts and shares are approximate.", "A shell's centre is the mean energy of the middle 80% of its filled states, over all its element's atoms, and its marks are the means around their 10% and 90% points. Its count includes its share of the bonds, so a formally empty shell has one too.", "Energies are from the valence-band top, and states are counted down to −12 eV. A shell may have gaps between its marks, so its centre is a mean and needn't be a level. Weight in a distant band can pull a mark far out, and the centre too.", "The shares of the highest filled and the lowest empty state are means over any states that are degenerate with them. Those within 0.3 eV can differ, since a flatter band nearby can outweigh that state.", "The rest of the states lies in shells that aren't named, such as most elements' outer s, or in no orbital, as between the atoms.", "The remaining notes are on the crystal's structure and ground state.", "In a crystal of molecules, the gap in r²SCAN+rVV10 was typically 35 to 45% narrower than by G₀W₀ in our tests."], "caution": "Some of these results are doubtful; see the notes after them.", "values": {"filled_shells": {"C 2p": {"electrons_per_atom": 2.8, "centre_eV": -5.17, "lower_mark_eV": -9.8, "upper_mark_eV": -1.4}, "H 1s": {"electrons_per_atom": 0.7, "centre_eV": -5.96, "lower_mark_eV": -10.3, "upper_mark_eV": -3.2}, "O 2p": {"electrons_per_atom": 4.5, "centre_eV": -4.02, "lower_mark_eV": -8.4, "upper_mark_eV": -0.7}, "Cl 3p": {"electrons_per_atom": 5.1, "centre_eV": -3.66, "lower_mark_eV": -7.0, "upper_mark_eV": -1.9}}, "shares_within_0.3_eV_of_the_valence_band_top_percent": {"C 2p": 75, "O 2p": 21, "H 1s": 2, "Cl 3p": 1, "the rest": 1}, "shares_within_0.3_eV_of_the_conduction_band_bottom_percent": {"C 2p": 78, "O 2p": 16, "Cl 3p": 1, "H 1s": 1, "the rest": 3}, "shares_of_the_highest_filled_state_percent": {"C 2p": 78, "O 2p": 19, "H 1s": 2, "the rest": 1}, "shares_of_the_lowest_empty_state_percent": {"C 2p": 81, "O 2p": 14, "Cl 3p": 1, "the rest": 3}}, "structure": {"cell": {"a": 3.848, "b": 9.964, "c": 17.113, "beta": 91.04}, "sites": [["C", "2a", -0.0102, -0.0086, 0.1077], ["C", "2a", 0.0958, 0.5885, 0.8366], ["C", "2a", 0.1009, 0.5124, 0.9699], ["C", "2a", 0.0895, 0.3432, 0.345], ["C", "2a", 0.1845, 0.393, 0.418], ["C", "2a", 0.1691, 0.4172, 0.2792], ["C", "2a", 0.1923, 0.9677, 0.2673], ["C", "2a", 0.2875, 0.7019, 0.8596], ["C", "2a", 0.2873, 0.6265, -0.0055], ["C", "2a", 0.3056, 0.5811, 0.1387], ["C", "2a", 0.3193, 1, 0.3489], ["C", "2a", 0.3558, 0.5153, 0.4264], ["C", "2a", 0.3401, 0.5404, 0.2854], ["C", "2a", 0.3811, 0.7198, 0.9369], ["C", "2a", 0.3956, 0.6506, 0.0744], ["C", "2a", 0.4317, 0.588, 0.3599], ["C", "2a", 0.438, 0.6215, 0.216], ["H", "2a", 0.0435, 0.7481, 0.6606], ["H", "2a", 0.0242, 0.4378, 0.0124], ["H", "2a", 0.0243, 0.8792, 0.2654], ["H", "2a", 0.1285, 0.9013, 0.1248], ["H", "2a", 0.1037, 0.0177, 0.3881], ["H", "2a", 0.0977, 0.3759, 0.2228], ["H", "2a", 0.1244, 0.4981, 0.134], ["H", "2a", 0.3659, 0.7727, 0.8151], ["H", "2a", 0.4098, 0.9503, 0.2286], ["H", "2a", 0.4295, 0.5522, 0.4839], ["H", "2a", 0.4299, 0.2354, 0.9161], ["H", "2a", 0.4315, 0.1827, 0.6355], ["H", "2a", 0.4699, 0.9155, 0.3718], ["H", "2a", 0.4862, 0.0886, 0.3488], ["H", "2a", 0.4675, 0.3072, 0.0459], ["O", "2a", -0.0048, 0.0823, 0.2394], ["O", "2a", 0.371, 0.22, 0.7753], ["Cl", "2a", 0.0818, 0.2988, 0.4997]], "relaxed_in": "r²SCAN+rVV10", "starting_structure": "a measured one from the Crystallography Open Database"}, "ground_state": {"method": "r²SCAN+rVV10", "program": "our DFT code", "energy_above_hull_meV_per_atom": 201, "magnetic_order": "none"}, "notes_on_the_results": {"notes": ["What a shell has below the lowest energy that is counted, as in the 2s bands of N, O and F, is left out, so its count can be short. That limit may run through a band here, so the marks and centres of H 1s may depend on it."]}, "run_times": {"this_property": ["Our DFT code, r²SCAN+rVV10 single point with density of states (70 atoms, 63 k-points, 360-point k-mesh for the density of states): 4.7 min on 16 vCPUs (AMD EPYC)."]}}